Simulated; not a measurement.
{"formula": "Mg17IrZn11", "space_group": "Cm", "property": "Mössbauer parameters", "of": {"nucleus": "193Ir"}, "method": {"name": "r²SCAN", "program": "dft", "known_error": "In our tests its isomer shifts missed 7 measured ones by 0.12 mm/s on average, of a range of 2.5, but none was in an alloy."}, "notes": ["The parameters are for atoms at rest. They are calculated with harder PAW data than usual. Velocities are for the γ ray of 73 keV.", "The isomer shift is against Ir metal, from the density at the nucleus by a straight line that is fitted to the measured shifts of 7 sites. So few sites make the known error itself unsure, and five of them are complex ions, which we calculated in salts of our own choice. We have compared this nucleus's splitting with measurement in only one oxide, where they agreed.", "Spin–orbit coupling is left out, which can move the gradients at and beside Ir. In our tests it moved some heavy elements' by next to nothing, and Bi's in Bi₂Se₃ by over half."], "caution": "Some of these results are doubtful; see the notes after them.", "structure": {"cell": {"a": 10.13, "b": 14.281, "c": 8.76, "beta": 124.81}, "sites": [["Mg", "2a", 0, 0, 0], ["Mg", "2a", 0.0167, 0, 0.6587], ["Mg", "2a", 0.3423, 0, 0.3487], ["Mg", "2a", 0.338, 0, 0.7231], ["Mg", "2a", 0.6117, 0, 0.3026], ["Mg", "4b", 0.0183, 0.3001, 0.3186], ["Mg", "4b", 0.0549, 0.3642, 0.0092], ["Mg", "4b", 0.214, 0.1994, 0.6907], ["Mg", "4b", 0.333, 0.3332, 0.0026], ["Mg", "4b", 0.3499, 0.3374, 0.4173], ["Mg", "4b", 0.4717, 0.1515, 0.6252], ["Ir", "2a", 0.6533, 0, 0.8381], ["Zn", "2a", 0.8236, 0, 0.191], ["Zn", "4b", 0.0096, 0.1842, 0.8235], ["Zn", "4b", 0.099, 0.0928, 0.3764], ["Zn", "4b", 0.1858, 0.1825, 0.1919], ["Zn", "4b", 0.283, 0.0903, 1.0086], ["Zn", "4b", 0.2418, 0.408, 0.6487]], "relaxed_in": "r²SCAN", "starting_structure": "a calculated one from the Alexandria database"}, "values": {"sites": {"Ir": {"isomer_shift_mm_per_s": 0.09, "quadrupole_splitting_mm_per_s": null}}}, "ground_state": {"method": "r²SCAN", "program": "dft", "energy_above_hull_meV_per_atom": 33, "magnetic_order": "none"}, "notes_on_the_results": {"notes": ["At Ir the quadrupole splitting comes out as 0.55 mm/s in size. That isn't given as a value, since a coarser mesh of k-points changes it by 0.15 mm/s."]}, "run_times": {"this_property": ["r²SCAN single point with electric field gradients, 2 runs (29 atoms, 800 eV cutoff): 67 s (96 k-points) and 5.2 min (200 k-points) on 16 vCPUs."]}}